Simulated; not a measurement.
{"material": "amorphous SiO₂/largely crystalline HfO₂ with an oxide layer of 50% Li and 50% U", "family": "dipole layers between amorphous silica and largely crystalline hafnia", "design": {"dopant": "Li", "codopant": "U", "share": 50}, "added_cations_1e14_per_cm2": {"Li": 3.63, "U": 3.63}, "method": "Learned potentials made this structure. NEP89 quenched the two films, and PET-MAD relaxed them, and then, with every mass set to 25 u, melted the middle of the stack at 5000 K, held it at 3200 K for 4.5 ps, cooled it to 1400 K in 9 ps and then to 100 K, and relaxed it. r²SCAN at 500 eV (PAW, Γ point, dipole correction) then relaxed it for up to 12 steps, towards 0.12 eV/Å. Atoms tagged 0 stayed where the potentials put them, and those tagged 2 moved as one body. The undoped stacks' and crystalline oxides' values were calculated beforehand in the DFT code, with the same PAW files. A threshold shift is the vacuum step of a blank, which is the same stack with a layer of HfO₂, less this stack's.", "check_against_measurements": "This method missed its check: for six elements, differences between mean shifts were 0.32 V off, where 0.25 was allowed and predicting no change gives 0.44. That supports a large change's direction, and not its size. The other quantities are unchecked. No measured shift was compared for Li. No measured shift was compared for U.", "limits": "There is no silicon channel, gate metal or fixed charge, and the layer was put at the interface by hand. The potentials have no explicit long-range electrostatics. PET-MAD's energies favour large dipoles more than r²SCAN's do, so it probably exaggerates differences between layers. The slab's free faces can set its gap. The melt's height is fixed by an assumed volume for each oxide, which the added thickness mostly repeats.", "note": "This is one small glass. Its step scatters from glass to glass by 0.6 to 1.2 V, depending on the layer, so only the mean of many is a prediction. A state's shares are as the DFT code divides it among the atoms, and another division would give other shares.", "zero_of_the_shifts": "The blank only adds HfO₂ to HfO₂, which should shift nothing, yet its vacuum step lies 0.26 ± 0.05 V from that of the stack with no layer, for an unknown cause. So the zero of these shifts is unsure by about that much, and those from the blank were mostly more negative than the measured ones.", "threshold_shift_of_all_cells_V": {"mean": -0.603, "standard_error": 0.077, "cells": 122, "mean_from_the_stack_with_no_layer": -0.338}, "r2SCAN": {"vacuum_step_hafnia_less_silica_eV": -1.158, "slab_gap_eV": 1.132, "highest_filled_state_shares": {"O": 0.93, "Si": 0.04, "Hf": 0.0, "U": 0.0, "Li": 0.02}, "lowest_empty_state_shares": {"O": 0.1, "Si": 0.0, "Hf": 0.0, "U": 0.89, "Li": 0.0}, "threshold_shift_V": -0.841, "largest_force_left_eV_per_angstrom": 0.16, "dopants": {"Li": {"effective_coordination_number": 3.13, "oxygen_bond_angstrom": 1.978, "share_of_its_oxygens_on_Si": 0.5, "share_of_its_oxygens_on_Hf": 0.43}, "U": {"effective_coordination_number": 3.9, "oxygen_bond_angstrom": 1.985, "share_of_its_oxygens_on_Si": 0.06, "share_of_its_oxygens_on_Hf": 0.65}}, "Si_O_Si_bridges": 46, "oxygens_on_one_Si": 5, "O_O_bonds": 0}, "HSE06_on_that_structure": {"vacuum_step_hafnia_less_silica_eV": -1.165, "slab_gap_eV": 2.657}, "structure_from_the_learned_potentials": {"cell_angstrom": [10.5, 10.5, 29.0], "elements": "O O O O Si O O Si O O O Si O O Si O O Si O O O O O O O O O O Si O Si O Si O O Si O Si O O O O Si O Si O O Si O O Si Si Si O O Si O O O O O Si Si O Si Si O Si Si Si O O O O O O O O O O O Hf Hf O Hf Hf O O O O O O O O O O O O O Hf O Hf O Hf O O O Hf O O O O Hf O O O O O Hf O Hf O Hf Hf Hf Hf Hf Hf Hf Hf O O O Hf Hf O O Hf O O O Hf O Hf O O O U U O Li O O O O U O O O Li O Li Li U O O", "tags": "1011110101001111001100110100100110001000100101010101011100000001010010011121111122212121112221212222221212111222111122121121111121221222222211121111111111111111111111", "positions_angstrom": [[1.104, 1.931, 9.909], [8.316, 8.392, 5.482], [6.178, 5.14, 14.01], [1.912, 0.902, 12.186], [1.678, 2.269, 11.387], [9.267, 5.081, 12.372], [6.318, 6.711, 5.304], [4.077, 4.409, 11.096], [1.421, 1.264, 5.558], [8.363, 2.511, 12.327], [6.534, 1.057, 5.983], [5.37, 5.598, 5.995], [4.465, 8.989, 14.126], [4.173, 5.012, 9.606], [8.91, 9.306, 11.554], [2.92, 3.322, 11.313], [9.181, 1.003, 5.624], [1.27, 0.757, 8.855], [8.169, 10.383, 12.527], [5.563, 3.819, 11.593], [0.269, 9.429, 5.758], [5.67, 9.144, 5.79], [8.849, 7.784, 12.191], [2.965, 7.435, 9.069], [2.613, 5.385, 7.599], [6.956, 6.057, 11.625], [7.86, 4.992, 8.16], [8.038, 2.604, 7.34], [5.845, 5.233, 12.473], [3.978, 0.631, 5.758], [2.709, 4.539, 6.214], [9.167, 6.269, 10.035], [3.133, 9.043, 10.001], [3.137, 3.019, 6.512], [5.168, 0.045, 8.056], [8.206, 8.943, 8.383], [2.498, 8.768, 11.545], [0.126, 0.5, 6.141], [1.202, 4.577, 5.622], [2.591, 0.856, 7.928], [1.516, 9.641, 9.329], [9.595, 8.329, 7.804], [6.825, 8.054, 6.065], [4.26, 5.689, 12.167], [2.78, 1.459, 6.427], [6.22, 0.785, 10.383], [8.992, 4.563, 5.82], [8.548, 6.335, 11.563], [10.44, 6.802, 5.83], [4.82, 8.814, 9.964], [10.389, 5.257, 6.303], [1.444, 9.842, 12.254], [3.793, 6.082, 8.439], [10.469, 9.734, 11.569], [9.277, 3.725, 10.093], [8.311, 1.242, 13.475], [3.939, 5.173, 5.327], [8.042, 10.459, 7.817], [7.034, 8.044, 7.694], [0.086, 0.824, 7.754], [4.993, 6.322, 7.396], [9.786, 8.22, 6.188], [7.77, 4.099, 6.81], [8.368, 9.086, 10.005], [9.235, 4.966, 9.029], [5.098, 10.453, 9.703], [6.305, 4.276, 6.152], [5.329, 0.082, 6.433], [9.462, 3.563, 11.723], [7.97, 1.132, 6.705], [10.423, 5.112, 7.937], [1.72, 6.772, 16.224], [4.624, 3.479, 16.19], [9.839, 3.456, 20.005], [5.825, 7.046, 23.642], [10.174, 7.024, 20.01], [4.621, 3.674, 20.042], [7.166, 3.814, 16.499], [5.114, 0.012, 19.901], [9.684, 1.239, 14.329], [8.587, 1.794, 21.88], [1.867, 8.791, 23.268], [4.454, 0.042, 22.169], [7.289, 6.808, 19.575], [9.701, 3.544, 22.169], [3.223, 3.794, 18.011], [5.865, 5.289, 21.686], [7.392, 8.941, 18.206], [2.291, 8.33, 18.765], [4.277, 6.705, 15.647], [8.266, 7.04, 23.695], [3.015, 0.042, 23.693], [3.338, 5.293, 21.881], [9.699, 3.636, 15.86], [0.574, 7.044, 23.64], [2.033, 0.108, 19.602], [5.825, 3.542, 23.644], [0.617, 8.79, 21.683], [3.015, 3.542, 23.696], [1.866, 5.292, 23.268], [8.266, 0.041, 23.693], [7.119, 8.791, 23.27], [6.904, 1.67, 17.899], [1.867, 1.79, 23.269], [2.269, 5.632, 18.632], [0.615, 5.293, 21.682], [4.718, 5.404, 17.907], [3.27, 7.083, 17.559], [4.742, 8.569, 17.934], [3.338, 1.793, 21.88], [8.589, 8.791, 21.879], [8.586, 5.293, 21.878], [0.578, 8.901, 19.56], [3.532, 0.224, 10.142], [1.712, 6.691, 13.677], [10.107, 8.559, 17.848], [8.266, 3.544, 23.696], [5.865, 1.784, 21.687], [8.543, 7.279, 17.992], [0.615, 1.783, 21.684], [5.802, 5.294, 15.984], [7.111, 3.718, 19.421], [7.118, 1.79, 23.271], [5.978, 8.626, 19.536], [5.995, 2.005, 16.122], [0.524, 5.106, 19.544], [0.634, 1.662, 19.395], [5.888, 5.361, 19.64], [4.452, 3.543, 22.173], [5.756, 1.98, 19.533], [3.015, 7.042, 23.694], [5.866, 8.79, 21.686], [9.954, 0.061, 20.061], [9.704, 0.043, 22.167], [7.118, 5.292, 23.271], [3.338, 8.792, 21.879], [0.575, 3.544, 23.638], [4.453, 7.044, 22.17], [5.825, 0.043, 23.642], [0.574, 0.042, 23.64], [9.872, 1.984, 17.795], [8.522, 3.434, 17.962], [2.022, 1.462, 14.93], [9.703, 7.043, 22.167], [4.718, 7.033, 20.086], [2.7, 9.072, 16.36], [1.716, 3.81, 16.701], [3.057, 7.897, 14.178], [3.312, 10.41, 17.804], [4.758, 0.388, 16.442], [6.625, 2.248, 11.205], [0.44, 3.069, 12.067], [1.69, 1.156, 17.466], [7.063, 6.668, 16.72], [7.031, 1.494, 14.446], [0.603, 2.243, 15.684], [9.54, 5.26, 18.082], [1.166, 4.224, 14.28], [1.814, 3.331, 19.435], [0.97, 7.935, 8.791], [9.634, 6.834, 15.736], [6.183, 8.552, 16.652], [0.772, 8.493, 16.411], [0.335, 5.554, 15.196], [1.493, 9.342, 13.783], [4.098, 1.927, 18.382]]}, "structure_after_r2SCAN": {"cell_angstrom": [10.5, 10.5, 29.0], "elements": "O O O O Si O O Si O O O Si O O Si O O Si O O O O O O O O O O Si O Si O Si O O Si O Si O O O O Si O Si O O Si O O Si Si Si O O Si O O O O O Si Si O Si Si O Si Si Si O O O O O O O O O O O Hf Hf O Hf Hf O O O O O O O O O O O O O Hf O Hf O Hf O O O Hf O O O O Hf O O O O O Hf O Hf O Hf Hf Hf Hf Hf Hf Hf Hf O O O Hf Hf O O Hf O O O Hf O Hf O O O U U O Li O O O O U O O O Li O Li Li U O O", "tags": "1011110101001111001100110100100110001000100101010101011100000001010010011121111122212121112221212222221212111222111122121121111121221222222211121111111111111111111111", "positions_angstrom": [[1.118, 1.928, 9.9], [8.316, 8.392, 5.482], [6.497, 4.9, 13.716], [1.868, 0.784, 12.138], [1.696, 2.188, 11.386], [9.292, 5.019, 12.327], [6.318, 6.711, 5.304], [4.101, 4.304, 11.041], [1.421, 1.264, 5.558], [8.44, 2.416, 12.221], [6.534, 1.057, 5.983], [5.37, 5.598, 5.995], [4.455, 8.742, 13.631], [4.122, 4.99, 9.597], [8.902, 9.214, 11.533], [2.968, 3.215, 11.33], [9.181, 1.003, 5.624], [1.27, 0.757, 8.855], [8.176, 10.3, 12.482], [5.615, 3.713, 11.385], [0.269, 9.429, 5.758], [5.67, 9.144, 5.79], [8.808, 7.711, 12.194], [2.948, 7.429, 9.045], [2.613, 5.385, 7.599], [7.012, 5.971, 11.371], [7.86, 4.992, 8.16], [8.038, 2.604, 7.34], [5.99, 5.091, 12.255], [3.978, 0.631, 5.758], [2.709, 4.539, 6.214], [9.277, 6.266, 10.019], [3.126, 9.02, 9.94], [3.137, 3.019, 6.512], [5.168, 0.045, 8.056], [8.206, 8.943, 8.383], [2.479, 8.684, 11.472], [0.126, 0.5, 6.141], [1.202, 4.577, 5.622], [2.591, 0.856, 7.928], [1.521, 9.636, 9.302], [9.595, 8.329, 7.804], [6.825, 8.054, 6.065], [4.376, 5.576, 12.132], [2.78, 1.459, 6.427], [6.274, 0.649, 10.388], [8.992, 4.563, 5.82], [8.596, 6.279, 11.513], [10.44, 6.802, 5.83], [4.808, 8.755, 9.926], [10.389, 5.257, 6.303], [1.416, 9.721, 12.254], [3.793, 6.082, 8.439], [10.468, 9.604, 11.532], [9.285, 3.699, 10.049], [8.457, 1.159, 13.369], [3.939, 5.173, 5.327], [8.042, 10.459, 7.817], [7.034, 8.044, 7.694], [0.086, 0.824, 7.754], [4.993, 6.322, 7.396], [9.786, 8.22, 6.188], [7.77, 4.099, 6.81], [8.358, 9.023, 9.996], [9.235, 4.966, 9.029], [5.119, 10.385, 9.693], [6.305, 4.276, 6.152], [5.329, 0.082, 6.433], [9.5, 3.516, 11.663], [7.97, 1.132, 6.705], [10.423, 5.112, 7.937], [2.028, 6.845, 15.711], [4.753, 3.428, 15.729], [10.19, 3.326, 19.525], [6.204, 6.926, 23.207], [10.542, 6.916, 19.593], [4.999, 3.518, 19.624], [7.298, 3.806, 16.343], [5.436, -0.097, 19.409], [9.88, 1.086, 14.119], [8.967, 1.674, 21.444], [2.247, 8.671, 22.833], [4.833, -0.078, 21.734], [7.605, 6.66, 19.005], [10.081, 3.424, 21.734], [3.443, 3.606, 17.586], [6.245, 5.169, 21.251], [7.733, 8.872, 17.764], [2.673, 8.17, 18.467], [4.486, 6.59, 15.208], [8.646, 6.92, 23.259], [3.394, -0.078, 23.258], [3.718, 5.172, 21.446], [9.854, 3.498, 15.538], [0.954, 6.924, 23.205], [2.371, 0.006, 19.086], [6.204, 3.422, 23.209], [0.997, 8.67, 21.248], [3.395, 3.422, 23.261], [2.246, 5.172, 22.833], [8.646, -0.079, 23.257], [7.499, 8.671, 22.834], [7.439, 1.577, 17.558], [2.247, 1.67, 22.833], [2.576, 5.541, 18.213], [0.995, 5.172, 21.247], [4.985, 5.299, 17.509], [3.551, 6.971, 17.176], [5.068, 8.399, 17.506], [3.718, 1.673, 21.445], [8.969, 8.671, 21.444], [8.966, 5.173, 21.443], [0.904, 8.768, 19.087], [3.556, 0.184, 10.136], [1.8, 6.35, 13.194], [10.458, 8.442, 17.368], [8.646, 3.423, 23.261], [6.245, 1.664, 21.251], [8.835, 7.198, 17.408], [0.994, 1.663, 21.249], [6.036, 5.262, 15.629], [7.511, 3.619, 19.109], [7.498, 1.67, 22.835], [6.338, 8.469, 19.081], [6.162, 1.997, 15.954], [0.849, 5.032, 19.103], [1.042, 1.617, 19.028], [6.205, 5.226, 19.201], [4.832, 3.423, 21.737], [6.258, 1.902, 19.159], [3.395, 6.922, 23.259], [6.246, 8.67, 21.251], [10.347, -0.029, 19.629], [10.083, -0.077, 21.732], [7.498, 5.172, 22.835], [3.718, 8.672, 21.444], [0.954, 3.424, 23.203], [4.833, 6.924, 21.734], [6.205, -0.077, 23.207], [0.954, -0.078, 23.205], [10.287, 1.809, 17.381], [8.862, 3.291, 17.587], [2.206, 1.26, 14.661], [10.083, 6.923, 21.732], [5.084, 6.897, 19.67], [2.83, 9.321, 16.194], [1.751, 3.977, 16.472], [3.181, 7.518, 13.639], [3.784, 10.35, 17.494], [5.214, 0.132, 16.082], [6.686, 2.111, 11.188], [0.475, 3.034, 12.026], [2.361, 1.628, 17.205], [7.301, 6.702, 16.165], [7.209, 1.465, 14.336], [0.855, 2.1, 15.456], [9.831, 5.182, 17.651], [1.448, 3.977, 14.104], [2.202, 3.296, 19.192], [0.916, 7.919, 8.829], [9.876, 6.689, 15.376], [6.438, 8.689, 16.184], [0.986, 8.615, 15.722], [0.621, 5.361, 15.012], [1.516, 9.066, 13.72], [4.803, 1.918, 17.783]]}, "run_times": ["melt and quench of 2 cells with the learned potential PET-MAD, 64 runs (166 atoms): 2,204 to 5,526 s each on 4 vCPUs (AMD EPYC, Intel Xeon).", "r²SCAN relaxation, 127 runs (166 atoms): 460 to 5,782 s each on 16 vCPUs (AMD EPYC, Intel Xeon).", "HSE06 single point, 4 runs (166 atoms): 668 to 1,312 s each on 16 vCPUs (AMD EPYC, Intel Xeon)."]}